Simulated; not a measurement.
{"formula": "VCr2Ge", "space_group": "P4_2/mmc", "property": "electric field gradients and quadrupole couplings", "method": {"name": "r²SCAN", "program": "dft", "known_error": "In our tests on 74 crystals, none a known magnet or with a U, 83 quadrupole couplings lay typically 10% from the measured ones, but small ones can be far off, and in four salts with nearly degenerate d orbitals Fe's Mössbauer splittings were mostly 1.6 to 3 times too large."}, "notes": ["The gradients are for atoms at rest. Vzz is the tensor's principal value of largest size. A coupling is the size of eQVzz/h, for the isotope's tabulated quadrupole moment Q (Stone, IAEA, INDC(NDS)-0833, 2021).", "The gradients are those of the magnetic state, whose order, uneven filling of the orbitals or slight distortion can give a site a gradient or an asymmetry that the structure's symmetry forbids. Where it makes a site's atoms differ, the largest is given. An NQR line leaves out the hyperfine field of that order, which would split it.", "The remaining notes are on the crystal's structure and ground state.", "r²SCAN puts the magnetic metals Cr, Fe and Co too low in energy beside many of their compounds, so one that has been made can seem unstable, most of all where that element is among its competing phases.", "r²SCAN can give a metal moments that are too large, or that the real one lacks, and can choose the wrong order."], "caution": "Some of these results are doubtful; see the notes after them.", "structure": {"cell": {"a": 4.677, "c": 4.654}, "sites": [["V", "2e", 0, 0, 0.25], ["Cr", "4k", 0.251, 0.5, 0.5], ["Ge", "2c", 0, 0.5, 0]], "relaxed_in": "r²SCAN", "starting_structure": "a calculated one from the Open Quantum Materials Database"}, "values": {"sites": {"V": {"Vzz_1e21_V_per_m2": -1.43, "asymmetry": 0.38, "Vzz_axis": "at right angles to c", "isotope": "51V", "quadrupole_coupling_size_MHz": 1.8, "highest_NQR_line_MHz": 0.38}, "Cr": {"Vzz_1e21_V_per_m2": 1.57, "asymmetry": 0.85, "isotope": "53Cr", "quadrupole_coupling_size_MHz": 5.68, "highest_NQR_line_MHz": 3.17}, "Ge": {"Vzz_1e21_V_per_m2": -2.79, "asymmetry": 0.56, "isotope": "73Ge", "quadrupole_coupling_size_MHz": 13.2, "highest_NQR_line_MHz": 2.15}}}, "ground_state": {"method": "r²SCAN", "program": "dft", "energy_above_hull_meV_per_atom": 44, "magnetic_order": "antiferromagnetic"}, "notes_on_the_results": {"notes": ["By Löwdin's projections, V's d orbitals hold 4.07 electrons, and dxy + dx²−y² − (dxz + dyz)/2 − dz² is +0.05, with z along the axis of Vzz. These counts move charge from anions to cations, so they compare only between sites with like neighbours, and to about 0.03 electron. A positive imbalance makes Vzz more positive, but uneven p orbitals, which aren't counted, often outweigh it.", "At Cr and Ge, a coarser mesh of k-points may change the gradient by up to a quarter, or by 0.04 × 10²¹ V/m² where it is small.", "Where the asymmetry is near 1, Vzz's sign and axis say little.", "The remaining notes are on the crystal's structure and ground state.", "The crystal lies 44 meV per atom above another structure of this formula, one built by analogy with a form of Mn₂VGe, in space group Fm-3m.", "In its magnetic order, a distortion strains the crystal by up to 0.6%, which is averaged out in the structure that is given."]}, "run_times": {"this_property": ["r²SCAN single point with electric field gradients, 2 runs (8 atoms, spin-polarised): 64 s (1,764 k-points) and 3.2 min (3,888 k-points) on 16 vCPUs (AMD EPYC).", "r²SCAN single point (8 atoms, 864 k-points, spin-polarised): 47 s on 16 vCPUs (AMD EPYC).", "Together these used 81 vCPU-minutes."]}}